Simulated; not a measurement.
{"material": "amorphous SiO₂/largely crystalline HfO₂ with an oxide layer of 75% Ra and 25% Y", "family": "dipole layers between amorphous silica and largely crystalline hafnia", "design": {"dopant": "Ra", "codopant": "Y", "share": 25}, "added_cations_1e14_per_cm2": {"Ra": 5.44, "Y": 1.81}, "method": "Learned potentials made this structure. NEP89 quenched the two films, and PET-MAD relaxed them, and then, with every mass set to 25 u, melted the middle of the stack at 5000 K, held it at 3200 K for 4.5 ps, cooled it to 1400 K in 9 ps and then to 100 K, and relaxed it. r²SCAN at 500 eV (PAW, Γ point, dipole correction) then relaxed it for up to 12 steps, towards 0.12 eV/Å. Atoms tagged 0 stayed where the potentials put them, and those tagged 2 moved as one body. The undoped stacks' and crystalline oxides' values were calculated beforehand in the DFT code, with the same PAW files. A threshold shift is the vacuum step of a blank, which is the same stack with a layer of HfO₂, less this stack's.", "check_against_measurements": "This method missed its check: for six elements, differences between mean shifts were 0.32 V off, where 0.25 was allowed and predicting no change gives 0.44. That supports a large change's direction, and not its size. The other quantities are unchecked. No measured shift was compared for Ra. Measured with Y alone, in other stacks: −0.14 V for 0.1 nm of its oxide, and −0.22 V for 0.7 nm (Zheng et al., IEEE Transactions on Electron Devices, 2022).", "limits": "There is no silicon channel, gate metal or fixed charge, and the layer was put at the interface by hand. The potentials have no explicit long-range electrostatics. PET-MAD's energies favour large dipoles more than r²SCAN's do, so it probably exaggerates differences between layers. The slab's free faces can set its gap. The melt's height is fixed by an assumed volume for each oxide, which the added thickness mostly repeats.", "note": "This is one small glass. Its step scatters from glass to glass by 0.6 to 1.2 V, depending on the layer, so only the mean of many is a prediction. A state's shares are as the DFT code divides it among the atoms, and another division would give other shares.", "zero_of_the_shifts": "The blank only adds HfO₂ to HfO₂, which should shift nothing, yet its vacuum step lies 0.26 ± 0.05 V from that of the stack with no layer, for an unknown cause. So the zero of these shifts is unsure by about that much, and those from the blank were mostly more negative than the measured ones.", "threshold_shift_of_all_cells_V": {"mean": -0.952, "standard_error": 0.089, "cells": 128, "mean_from_the_stack_with_no_layer": -0.687}, "r2SCAN": {"vacuum_step_hafnia_less_silica_eV": -3.004, "slab_gap_eV": 1.62, "highest_filled_state_shares": {"Si": 0.05, "O": 0.95, "Hf": 0.0, "Y": 0.0, "Ra": 0.0}, "lowest_empty_state_shares": {"Si": 0.0, "O": 0.45, "Hf": 0.54, "Y": 0.0, "Ra": 0.0}, "threshold_shift_V": 1.844, "largest_force_left_eV_per_angstrom": 0.16, "dopants": {"Ra": {"effective_coordination_number": 5.5, "oxygen_bond_angstrom": 2.771, "share_of_its_oxygens_on_Si": 0.62, "share_of_its_oxygens_on_Hf": 0.35}, "Y": {"effective_coordination_number": 5.06, "oxygen_bond_angstrom": 2.244, "share_of_its_oxygens_on_Si": 0.22, "share_of_its_oxygens_on_Hf": 0.67}}, "Si_O_Si_bridges": 45, "oxygens_on_one_Si": 7, "O_O_bonds": 0}, "structure_from_the_learned_potentials": {"cell_angstrom": [10.5, 10.5, 30.0], "elements": "Si Si O O Si O Si O Si Si O O O O O O Si O O Si O O Si O O O O O Si O O O O Si O O Si Si O O Si O Si Si O O Si Si O O O O O O Si O O O O O O O Si O O Si O Si Si O O Si O O O O O O Hf O Hf O O O Hf O O O O O O O Hf O O Hf O O O Hf O Hf Hf Hf Hf O Hf O Hf Hf O Hf O O O O O Hf O O Hf Hf O O Hf Hf O O O O O O O O O Hf Hf O O O Hf O Hf Hf O O O O Y Ra Y O O Ra O Ra Ra O Ra O Ra", "tags": "01010000111000011101111001001111111001100001110001010110001110011110111022211112211121111122122211112122122121122121211221212111121112221121111211111111111111111", "positions_angstrom": [[4.026, 0.804, 6.066], [8.785, 4.522, 10.265], [7.85, 9.579, 5.22], [8.227, 5.96, 9.789], [6.425, 9.243, 5.978], [7.815, 1.216, 8.434], [9.622, 6.257, 5.895], [5.628, 2.714, 8.714], [4.992, 7.071, 10.247], [3.386, 3.752, 11.903], [2.55, 7.044, 13.293], [0.784, 2.546, 5.375], [5.471, 4.987, 5.427], [0.204, 5.222, 5.195], [9.85, 6.064, 7.514], [6.338, 7.8, 9.64], [6.941, 2.164, 9.36], [1.783, 0.554, 9.979], [6.724, 6.075, 7.488], [6.832, 6.328, 9.059], [1.35, 6.483, 9.092], [3.71, 3.91, 10.319], [2.166, 7.926, 9.242], [9.876, 7.841, 5.548], [8.093, 5.905, 5.386], [1.949, 9.154, 8.317], [2.8, 4.302, 5.315], [1.184, 4.244, 7.388], [8.203, 3.783, 13.362], [6.592, 1.405, 10.737], [1.719, 8.437, 10.78], [2.771, 2.299, 8.592], [8.094, 10.436, 12.387], [4.02, 3.288, 8.8], [5.603, 5.585, 9.871], [3.598, 0.368, 7.6], [8.024, 10.09, 8.344], [4.073, 6.578, 13.074], [4.826, 7.35, 11.83], [4.524, 2.376, 5.91], [1.084, 0.961, 5.678], [5.212, 10.276, 5.594], [9.383, 9.387, 5.79], [9.083, 9.528, 11.39], [7.302, 4.951, 13.973], [2.776, 10.377, 12.266], [1.238, 4.073, 5.776], [2.177, 0.593, 8.388], [4.113, 4.438, 7.567], [5.569, 0.289, 12.82], [6.049, 7.687, 5.579], [3.692, 7.426, 9.417], [2.629, 0.649, 5.198], [8.518, 9.673, 9.866], [6.916, 1.045, 12.244], [6.734, 9.429, 7.58], [9.28, 9.691, 7.395], [1.032, 0.646, 7.266], [7.935, 3.385, 9.618], [1.869, 3.826, 12.417], [4.825, 7.116, 14.41], [10.432, 10.447, 5.097], [4.257, 4.004, 6.01], [9.107, 8.041, 11.956], [7.318, 2.367, 13.113], [1.599, 10.024, 11.167], [0.072, 10.227, 11.722], [0.467, 5.274, 8.408], [3.984, 0.776, 12.975], [9.526, 3.454, 14.213], [3.994, 2.295, 12.396], [6.55, 6.152, 5.893], [5.518, 9.809, 24.091], [7.984, 8.39, 22.748], [2.969, 9.933, 24.204], [1.211, 9.966, 20.494], [0.54, 0.6, 18.285], [0.241, 1.282, 22.168], [2.174, 3.144, 18.401], [10.492, 9.961, 24.247], [9.82, 1.386, 23.894], [0.274, 7.906, 15.298], [9.094, 9.917, 20.398], [1.206, 6.57, 20.475], [9.587, 4.724, 23.761], [1.029, 5.082, 18.471], [6.058, 3.04, 20.178], [1.09, 8.218, 18.479], [9.03, 6.576, 20.389], [0.227, 8.252, 22.212], [3.08, 6.59, 24.132], [8.008, 4.538, 22.577], [4.818, 1.345, 20.112], [0.584, 3.049, 24.041], [8.453, 6.416, 24.222], [6.74, 9.994, 22.521], [1.626, 3.138, 16.565], [9.059, 8.284, 18.447], [5.437, 5.111, 22.072], [2.535, 6.617, 18.551], [5.548, 1.334, 22.285], [4.892, 8.441, 19.989], [4.223, 8.272, 23.643], [1.913, 3.045, 22.515], [7.66, 10.107, 18.868], [2.736, 8.3, 22.228], [1.625, 9.996, 22.598], [6.841, 3.127, 16.788], [4.275, 1.086, 23.895], [10.324, 1.07, 20.054], [8.564, 1.636, 19.253], [9.645, 8.065, 23.799], [0.393, 6.476, 24.103], [4.008, 6.588, 20.09], [2.814, 4.838, 22.288], [3.787, 10.086, 20.209], [5.801, 1.776, 24.903], [4.702, 4.622, 20.193], [6.097, 1.006, 18.505], [8.671, 2.996, 24.603], [6.949, 6.364, 22.705], [10.353, 4.964, 20.066], [8.059, 0.906, 23.173], [8.848, 4.564, 18.72], [4.343, 4.973, 23.797], [7.763, 6.596, 18.523], [6.278, 5.238, 18.93], [5.524, 8.102, 21.971], [3.514, 2.984, 20.561], [3.499, 3.05, 23.966], [6.321, 10.139, 20.569], [0.721, 2.981, 20.042], [7.769, 6.451, 16.614], [5.572, 6.802, 24.079], [2.753, 1.182, 22.374], [1.706, 6.5, 22.534], [7.342, 3.151, 18.637], [3.67, 8.406, 18.292], [6.031, 4.329, 24.583], [3.317, 1.417, 18.461], [2.384, 10.051, 18.52], [6.524, 8.233, 18.839], [10.324, 8.249, 20.082], [6.86, 2.843, 23.663], [8.166, 10.208, 16.921], [4.196, 4.966, 12.752], [3.571, 4.615, 18.432], [3.653, 0.695, 14.525], [10.243, 9.303, 16.831], [1.198, 1.965, 14.282], [2.478, 8.114, 15.288], [10.324, 4.52, 9.711], [2.651, 6.461, 16.591], [5.979, 0.843, 15.896], [1.985, 9.848, 16.529], [5.269, 5.077, 16.078], [10.215, 5.24, 16.105], [8.79, 4.358, 11.874], [7.453, 7.55, 13.909], [0.277, 4.714, 22.111], [0.585, 6.203, 11.979]]}, "structure_after_r2SCAN": {"cell_angstrom": [10.5, 10.5, 30.0], "elements": "Si Si O O Si O Si O Si Si O O O O O O Si O O Si O O Si O O O O O Si O O O O Si O O Si Si O O Si O Si Si O O Si Si O O O O O O Si O O O O O O O Si O O Si O Si Si O O Si O O O O O O Hf O Hf O O O Hf O O O O O O O Hf O O Hf O O O Hf O Hf Hf Hf Hf O Hf O Hf Hf O Hf O O O O O Hf O O Hf Hf O O Hf Hf O O O O O O O O O Hf Hf O O O Hf O Hf Hf O O O O Y Ra Y O O Ra O Ra Ra O Ra O Ra", "tags": "01010000111000011101111001001111111001100001110001010110001110011110111022211112211121111122122211112122122121122121211221212111121112221121111211111111111111111", "positions_angstrom": [[4.026, 0.804, 6.066], [8.733, 4.533, 10.107], [7.85, 9.579, 5.22], [8.254, 6.05, 9.782], [6.425, 9.243, 5.978], [7.815, 1.216, 8.434], [9.622, 6.257, 5.895], [5.628, 2.714, 8.714], [5.032, 7.049, 10.337], [3.303, 3.776, 11.753], [2.532, 7.023, 13.138], [0.784, 2.546, 5.375], [5.471, 4.987, 5.427], [0.204, 5.222, 5.195], [9.85, 6.064, 7.514], [6.282, 7.832, 9.61], [7.006, 2.269, 9.282], [1.631, 0.564, 9.938], [6.724, 6.075, 7.488], [6.835, 6.369, 9.053], [1.34, 6.484, 9.096], [3.607, 4.105, 10.193], [2.14, 7.915, 9.328], [9.876, 7.841, 5.548], [8.093, 5.905, 5.386], [2.054, 9.14, 8.366], [2.8, 4.302, 5.315], [1.184, 4.244, 7.388], [8.073, 3.7, 13.19], [6.827, 1.69, 10.768], [1.558, 8.468, 10.805], [2.8, 2.274, 8.641], [7.956, 10.429, 12.394], [4.02, 3.309, 8.793], [5.664, 5.586, 9.913], [3.598, 0.368, 7.6], [8.024, 10.09, 8.344], [4.049, 6.503, 13.056], [5.002, 7.271, 11.954], [4.524, 2.376, 5.91], [1.084, 0.961, 5.678], [5.212, 10.276, 5.594], [9.383, 9.387, 5.79], [8.975, 9.533, 11.428], [7.214, 4.882, 13.815], [2.638, 10.487, 12.259], [1.238, 4.073, 5.776], [2.177, 0.593, 8.388], [4.113, 4.438, 7.567], [5.424, 0.308, 12.643], [6.049, 7.687, 5.579], [3.628, 7.384, 9.696], [2.629, 0.649, 5.198], [8.48, 9.67, 9.878], [6.821, 1.074, 12.22], [6.734, 9.429, 7.58], [9.28, 9.691, 7.395], [1.032, 0.646, 7.266], [7.946, 3.561, 9.164], [1.816, 3.762, 12.323], [4.641, 6.876, 14.527], [10.432, 10.447, 5.097], [4.257, 4.004, 6.01], [8.989, 8.069, 12.029], [7.134, 2.305, 13.239], [1.473, 10.058, 11.15], [-0.04, 10.271, 11.76], [0.467, 5.274, 8.408], [3.896, 0.952, 12.798], [9.444, 3.407, 13.958], [4.024, 2.316, 11.95], [6.55, 6.152, 5.893], [5.271, 9.162, 24.02], [7.737, 7.743, 22.678], [2.721, 9.286, 24.133], [0.931, 9.328, 20.463], [0.259, -0.106, 18.257], [-0.032, 0.66, 22.097], [1.869, 2.528, 18.302], [10.244, 9.314, 24.176], [9.573, 0.74, 23.824], [0.077, 7.363, 15.195], [8.807, 9.272, 20.302], [0.966, 5.953, 20.428], [9.34, 4.077, 23.691], [0.82, 4.474, 18.45], [5.772, 2.332, 20.023], [0.882, 7.582, 18.407], [8.796, 5.961, 20.375], [-0.029, 7.6, 22.153], [2.832, 5.944, 24.061], [7.761, 3.891, 22.507], [4.545, 0.67, 20.008], [0.336, 2.402, 23.97], [8.206, 5.769, 24.151], [6.492, 9.348, 22.45], [1.204, 2.491, 16.563], [8.86, 7.622, 18.345], [5.196, 4.436, 22.011], [2.335, 5.951, 18.447], [5.3, 0.687, 22.215], [4.644, 7.796, 19.912], [3.976, 7.626, 23.572], [1.666, 2.398, 22.444], [7.368, 9.477, 18.732], [2.488, 7.653, 22.158], [1.377, 9.349, 22.527], [6.562, 2.522, 16.786], [4.028, 0.44, 23.824], [10.014, 0.432, 19.979], [8.261, 1.022, 19.174], [9.398, 7.418, 23.728], [0.146, 5.829, 24.032], [3.781, 5.937, 20.019], [2.566, 4.191, 22.217], [3.504, 9.412, 20.183], [5.553, 1.13, 24.832], [4.452, 3.952, 20.102], [5.722, 0.158, 18.373], [8.423, 2.349, 24.532], [6.702, 5.718, 22.634], [10.124, 4.348, 20.004], [7.811, 0.259, 23.102], [8.654, 4.004, 18.63], [4.095, 4.327, 23.726], [7.521, 5.982, 18.454], [6.104, 4.595, 18.997], [5.262, 7.449, 21.91], [3.271, 2.335, 20.578], [3.252, 2.404, 23.895], [6.05, 9.497, 20.526], [0.428, 2.343, 19.971], [7.459, 5.84, 16.581], [5.324, 6.156, 24.008], [2.506, 0.535, 22.303], [1.459, 5.853, 22.463], [7.133, 2.641, 18.575], [3.448, 7.771, 18.22], [5.784, 3.682, 24.512], [3.016, 0.794, 18.462], [2.147, 9.412, 18.469], [6.292, 7.597, 18.81], [10.076, 7.623, 19.999], [6.613, 2.196, 23.593], [7.941, 9.577, 16.819], [4.137, 4.899, 12.709], [3.343, 3.945, 18.359], [3.621, 1.225, 14.346], [10.046, 8.732, 16.749], [0.919, 1.724, 13.975], [2.314, 7.525, 15.291], [10.315, 4.526, 9.706], [2.402, 5.788, 16.505], [5.696, 0.34, 15.752], [1.839, 9.285, 16.47], [5.122, 4.434, 15.612], [10.026, 4.762, 16.065], [8.558, 4.133, 11.653], [7.356, 7.428, 14.008], [0.028, 4.073, 22.054], [0.387, 6.154, 12.019]]}, "run_times": ["melt and quench of 2 cells with the learned potential PET-MAD, 64 runs (161 atoms): 4,298 to 8,013 s each on 4 vCPUs (AMD EPYC).", "r²SCAN relaxation, 128 runs (161 atoms): 317 to 2,439 s each on 16 vCPUs (AMD EPYC, Intel Xeon).", "HSE06 single point, 4 runs (161 atoms): 705 to 939 s each on 16 vCPUs (AMD EPYC, Intel Xeon)."]}